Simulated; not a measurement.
{"formula": "BaSc3(BO3)4", "space_group": "R32", "property": "orbital make-up of the electronic states", "method": {"name": "r²SCAN, with Löwdin's projections of the states", "program": "our DFT code", "known_error": "In our tests on 61 crystals, our DFT code and VASP agreed within 0.05 eV on a centre and 1 point on a share nine times in ten, but another choice of orbitals often changes a share by 10 to 60% of itself, and typically moves a centre by 0.1 eV, or by 0.3 for an early metal's d and 0.7 for a metal's p."}, "notes": ["Our DFT code projects the states on free atoms' orbitals, made orthogonal by Löwdin's method, and our own script averages over energy, so counts and shares are approximate.", "A shell's centre is the mean energy of the middle 80% of its filled states, over all its element's atoms, and its marks are the means around their 10% and 90% points. Its count includes its share of the bonds, so a formally empty shell has one too.", "What a shell has below the lowest energy that is counted, as in the 2s bands of N, O and F, is left out, so its count can be short.", "Energies are from the valence-band top, and states are counted down to −12 eV, or −17 for Ba 5p. A shell may have gaps between its marks, so its centre is a mean and needn't be a level. Weight in a distant band can pull a mark far out, and the centre too.", "The shares of the highest filled and the lowest empty state are means over any states that are degenerate with them. Those within 0.3 eV can differ, since a flatter band nearby can outweigh that state.", "The rest of the states lies in shells that aren't named, such as most elements' outer s, or in no orbital, as between the atoms. Most metals' empty p shells aren't projected on, so their neighbours' counts and shares take in part of that weight.", "The empty d shell of Ba is projected on for the shares, and not for the counts.", "The d shells of Ba and Sc are wide enough to take in part of the neighbours' states, so their weight in the filled states can be too high.", "These states are calculated without spin–orbit coupling, which would split Ba 5p.", "The remaining notes are on the crystal's structure and ground state.", "By the formula's charges, its anions' p bands have holes, which r²SCAN tends to spread too far. A real crystal would probably trap those, on single anions or between two, and so have a wider gap.", "r²SCAN can choose the wrong magnetic order, or give one to a crystal that really has none."], "structure": {"cell": {"a": 9.891, "c": 8.246}, "sites": [["Ba", "3a", 0, 0, 0], ["Sc", "9d", 0.5541, 0, 0], ["B", "3b", 0, 0, 0.5], ["B", "9e", 0.4439, 0, 0.5], ["O", "9e", 0.5842, 0, 0.5], ["O", "9e", 0.8604, 0, 0.5], ["O", "18f", 0.0251, 0.2234, 0.196]], "relaxed_in": "r²SCAN", "starting_structure": "a calculated one from the Alexandria database"}, "values": {"filled_shells": {"Ba 5p": {"electrons_per_atom": 5.9, "centre_eV": -9.86, "lower_mark_eV": -9.9, "upper_mark_eV": -7.8}, "Sc 3d": {"electrons_per_atom": 1.1, "centre_eV": -3.05, "lower_mark_eV": -5.6, "upper_mark_eV": -0.9}, "B 2p": {"electrons_per_atom": 1.0, "centre_eV": -4.2, "lower_mark_eV": -5.1, "upper_mark_eV": -2.9}, "O 2p": {"electrons_per_atom": 5.0, "centre_eV": -2.59, "lower_mark_eV": -5.5, "upper_mark_eV": -0.6}}, "shares_within_0.3_eV_of_the_valence_band_top_percent": {"O 2p": 94, "Sc 3d": 3, "Ba 5d": 1, "the rest": 2}, "shares_within_0.3_eV_of_the_conduction_band_bottom_percent": {"O 2p": 95, "Sc 3d": 2, "Ba 5d": 1, "the rest": 2}, "shares_of_the_highest_filled_state_percent": {"O 2p": 94, "Sc 3d": 3, "Ba 5d": 1, "the rest": 2}, "shares_of_the_lowest_empty_state_percent": {"O 2p": 92, "Sc 3d": 3, "Ba 5d": 1, "the rest": 2}}, "ground_state": {"method": "r²SCAN", "program": "our DFT code", "energy_above_hull_meV_per_atom": 48, "magnetic_order": "antiferromagnetic"}, "notes_on_the_results": {"notes": ["The highest energy at which Ba 5p holds most of the states is −9.73 eV, and the next band begins 3.10 eV above that.", "The remaining notes are on the crystal's structure and ground state.", "Each spin is spread over several atoms or lies between them. The spin density's absolute value adds up to 0.98 μB per formula unit, and the moments within atomic spheres, without their signs, to 0.59. The state that counts as parallel spins has a net moment of 0.99 μB per formula unit."]}, "run_times": {"this_property": ["Our DFT code, r²SCAN single point with density of states, 2 runs (40 atoms, 5×5×5 k-mesh, 8×8×8 k-mesh for the density of states, spin-polarised): 2.7 to 4.8 min each on 16 vCPUs (Intel Xeon).", "Of these, the runs added for the analysis of the shells (methods run: r²SCAN) used 43 vCPU-minutes.", "A calculation may also rest on runs that weren't added for it."]}}